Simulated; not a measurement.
{"formula": "LuTaO4", "space_group": "P2/c", "property": "effective masses", "method": {"name": "r²SCAN without spin–orbit coupling or phonons, as the bare bands' conductivity masses, averaged over each edge's carriers at 300 K", "program": "The DFT code and BoltzTraP2 26.3.1", "known_error": "In our tests against HSE06 with spin–orbit coupling, r²SCAN's mean masses were 8% off for the electrons of 12 semiconductors and 13% off for the holes of nine, which were mostly too light."}, "notes": ["A carrier's mass is the harmonic mean over directions.", "The distance to the next band is the least at one k-point, among the states within 0.1 eV of the edge.", "Spin–orbit coupling on its heavy atoms can change the masses markedly.", "r²SCAN puts lutetium's filled 4f level too high, so it may form the valence top here or mix into it, where a real crystal's doesn't.", "Coordinates of k are in the reciprocal axes of the conventional cell.", "The remaining notes are on the crystal's structure and ground state.", "In a wide-gap oxide of Ti, V, Nb, Ta, Mo or W, the gap in r²SCAN is typically 0 to 15% below the measured edge of absorption, by our tests.", "With spin–orbit coupling a gap in r²SCAN is usually too narrow, so it needn't be nearer the real one than the gap without."], "values": {"electron_mass_mₑ": 2.2, "electron_masses_by_direction_mₑ": {"at 27° from c": 1.4, "at 27° from the normal to the bc plane": 3.1, "along b": 3.4}, "electron_density_of_states_mass_mₑ": 3.7, "effective_density_of_conduction_states_at_300_K_per_cm3": 1.8e+20, "conduction_bottom_at": "near k = (0.32, 0.5, 0.35)", "distance_to_the_next_conduction_band_eV": 0.11, "hole_mass_mₑ": 2.7, "hole_masses_by_direction_mₑ": {"at 32° from a": 2.2, "along b": 2.3, "at 32° from the normal to the ab plane": 4.8}, "hole_density_of_states_mass_mₑ": 3.8, "effective_density_of_valence_states_at_300_K_per_cm3": 1.9e+20, "valence_top_at": "Γ", "distance_to_the_next_valence_band_eV": 0.0}, "structure": {"cell": {"a": 5.054, "b": 5.428, "c": 5.232, "beta": 96.04}, "sites": [["Lu", "2e", 0, 0.2309, 0.25], ["Ta", "2f", 0.5, 0.6967, 0.25], ["O", "4g", 0.2476, 0.0833, 0.595], ["O", "4g", 0.267, 0.4326, -0.0008]], "relaxed_in": "r²SCAN", "starting_structure": "a calculated one from the Materials Project"}, "ground_state": {"method": "r²SCAN", "program": "dft", "energy_above_hull_meV_per_atom": 0, "magnetic_order": "none"}, "run_times": {"this_property": ["r²SCAN single point with band energies, 2 runs (12 atoms, 72 k-points): 8 s (bands at 1 k-point) and 14 s (bands at 111 k-points) on 4 vCPUs.", "r²SCAN single point with band energies, 4 runs (12 atoms, 72 k-points): from 8 s (bands at 320 k-points) to 15 s (bands at 291 k-points) on 16 vCPUs, summing to 48 s.", "BoltzTraP2, band interpolation and Boltzmann transport (12 atoms, 7 bands, 621 irreducible k-points): 11 s on 4 vCPUs (AMD EPYC).", "Together these used 15 vCPU-minutes."]}}